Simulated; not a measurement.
{"formula": "AgBSe2", "space_group": "Cm", "property": "electric field gradients and quadrupole couplings", "method": {"name": "r²SCAN+rVV10", "program": "dft", "known_error": "In our tests on 74 crystals, 83 quadrupole couplings of various elements lay typically 10% from the measured ones, and within 25% four times in five, though small ones can be far off."}, "notes": ["The gradients are for atoms at rest. Vzz is the tensor's principal value of largest size. A coupling is the size of eQVzz/h, for the isotope's tabulated quadrupole moment Q (Stone, IAEA, INDC(NDS)-0833, 2021). A site's number counts its element's sites in the structure's order.", "The remaining notes are on the crystal's structure and ground state.", "r²SCAN+rVV10 puts Cu's and Ag's filled d levels too high, so such a compound's gap is typically 0.6 to 1.1 eV too narrow, and can close."], "caution": "Some of these results are doubtful; see the notes after them.", "values": {"sites": {"Ag": {"Vzz_1e21_V_per_m2": 15.1, "asymmetry": 0.19}, "B": {"Vzz_1e21_V_per_m2": 2.16, "asymmetry": 0.11, "Vzz_axis": "at 90° to its shortest bond (to Se)", "isotope": "11B", "quadrupole_coupling_size_MHz": 2.12, "highest_NQR_line_MHz": 1.06}, "Se1": {"Vzz_1e21_V_per_m2": -18.3, "asymmetry": 0.86}, "Se2": {"Vzz_1e21_V_per_m2": -19.6, "asymmetry": 0.88}, "Se3": {"Vzz_1e21_V_per_m2": 14.7, "asymmetry": 0.88}}}, "structure": {"cell": {"a": 8.932, "b": 10.663, "c": 4.495, "beta": 119.1}, "sites": [["Ag", "4b", 0, 0.2708, 0], ["B", "4b", 0.1223, 0.112, 0.7381], ["Se", "2a", 0.2894, 0, 0.1037], ["Se", "2a", 0.9365, 0, 0.4234], ["Se", "4b", 0.1708, 0.2839, 0.6652]], "relaxed_in": "r²SCAN+rVV10", "starting_structure": "a calculated one from the Alexandria database"}, "ground_state": {"method": "r²SCAN+rVV10", "program": "dft", "energy_above_hull_meV_per_atom": 122, "magnetic_order": "none"}, "notes_on_the_results": {"notes": ["Among the atoms of B, Vzz lies along 2 different directions.", "By Löwdin's projections, B's p orbital along the axis of Vzz holds 0.66 electrons, and the two across it 0.82 each on average. These counts move charge from anions to cations, so they compare only between sites with like neighbours, and to about 0.03 electron. In our tests an imbalance of under 0.2 electron followed the gradient poorly.", "Where the asymmetry is near 1, Vzz's sign and axis say little.", "The remaining notes are on the crystal's structure and ground state.", "Another structure of this formula, one built by analogy with a form of CuBSe₂, in space group I-42d, lies 76 meV per atom below the crystal."]}, "run_times": {"this_property": ["r²SCAN+rVV10 single point with electric field gradients (8 atoms, 216 k-points): 27 s on 4 vCPUs (AMD EPYC).", "r²SCAN+rVV10 single point (8 atoms, 216 k-points): 35 s on 4 vCPUs (AMD EPYC).", "Together these used 4.1 vCPU-minutes."]}}